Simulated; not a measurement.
{"material": "amorphous Co₆₂Cr₂₀Si₁₈", "nominal_atomic_percent": {"Co": 62.0, "Cr": 20.0, "Si": 18.0}, "how_its_cells_were_made": "The learned potential PET-OMat-S 1.0 cooled 4 melts of about 100 atoms (starting temperature 1800 to 2100 K) at 19 to 69 K/ps, with its pressure corrected to DFT's, to 45% of their starting temperature, and then to 300 K in a few ps. VASP, in r²SCAN at one k-point, with collinear spin from a ferromagnetic start, then relaxed each glass's atoms and volume at 0 K. So fast a quench leaves more disorder than a real glass has, and the composition may really crystallise or unmix.", "cell": "Number 1 of 3. One cell's values scatter about the glass's.", "atoms_in_the_cell": {"Co": 62, "Cr": 20, "Si": 18}, "structure": {"method": "A learned potential's quench, relaxed in r²SCAN by VASP.", "cubic_cell_side_angstrom": 10.451, "positions_angstrom": {"Co": [[7.38, 7.37, 4.04], [2.45, 3.47, 9.67], [8.18, 0.99, 5.26], [1.51, 7.8, 3.31], [6.97, 7.68, 10.32], [8.07, 3.27, 5.75], [7.14, 9.74, 9.05], [1.44, 0.16, 3.56], [6.55, 8.72, 2.34], [10.3, 6.54, 7.8], [6.77, 1.37, 10.04], [2.12, 7.18, 7.2], [9.52, 8.08, 5.78], [7.44, 2.53, 3.43], [4.8, 0.29, 8.8], [6.19, 4.37, 6.68], [0.37, 2.18, 9.86], [2.18, 4.94, 7.61], [5.67, 9.78, 0.43], [8.63, 3.46, 10.02], [8.61, 10.08, 7.25], [3.96, 9.35, 2.39], [0.46, 8.97, 7.55], [6.08, 6.1, 8.58], [5.32, 5.77, 4.63], [5.4, 2.5, 5.02], [7.97, 7.54, 7.87], [4.49, 5.1, 0.48], [8.34, 1.87, 1.31], [8.87, 2.46, 7.87], [3.4, 8.98, 10.27], [9.38, 6.15, 9.98], [6.27, 6.05, 2.06], [0.54, 6.26, 5.48], [1.44, 2.71, 3.33], [8.2, 5.02, 8.07], [1.44, 5.64, 9.91], [8.97, 0.7, 9.59], [1.47, 5.47, 3.33], [3.87, 6.04, 2.64], [6.44, 3.63, 8.92], [10.07, 4.27, 6.63], [0.03, 2.09, 5.69], [3.52, 6.72, 9.2], [6.12, 9.39, 6.99], [4.31, 8.31, 5.98], [1.42, 2.7, 7.5], [1.07, 10.15, 9.86], [4.69, 2.49, 9.91], [1.87, 0.35, 6.47], [5.8, 1.16, 1.95], [4.2, 2.55, 7.53], [8.12, 9.66, 0.85], [4.32, 6.27, 7.03], [0.04, 8.13, 0.99], [3.7, 1.41, 3.24], [5.52, 3.89, 3.03], [9.67, 6.54, 3.58], [1.59, 8.58, 5.42], [2.03, 4.32, 1.43], [8.59, 4.65, 1.75], [4.41, 0.41, 6.37]], "Cr": [[8.51, 5.88, 5.81], [5.74, 10.35, 4.32], [0.14, 0.78, 7.89], [9.84, 4.08, 3.99], [9.8, 1.46, 3.44], [2.42, 7.06, 1.1], [6.42, 3.44, 1.03], [2.92, 6.32, 4.99], [1.52, 4.09, 5.38], [2.96, 9.31, 7.9], [2.8, 2.11, 5.35], [8.4, 7.15, 1.62], [3.68, 0.64, 0.63], [10.12, 0.24, 1.45], [3.4, 3.99, 3.71], [9.38, 8.7, 9.43], [1.85, 1.64, 1.23], [7.53, 4.93, 3.93], [6.58, 1.52, 7.32], [9.56, 9.03, 3.31]], "Si": [[0.13, 5.8, 1.51], [10.33, 3.15, 1.6], [1.39, 7.9, 9.37], [6.36, 7.02, 6.28], [5.2, 8.3, 8.82], [4.94, 7.8, 3.76], [3.96, 4.24, 6.01], [4.3, 4.57, 8.64], [3.29, 9.91, 4.63], [2.6, 1.21, 8.83], [0.06, 4.23, 8.83], [10.32, 10.22, 5.44], [4.85, 7.53, 0.9], [7.75, 0.25, 2.92], [1.82, 9.5, 1.55], [3.95, 2.98, 1.51], [7.64, 9.17, 5.34], [7.25, 5.42, 10.45]]}}, "density": {"method": "The volume that VASP's r²SCAN gave after the learned potential's quench.", "known_error": "Against 31 measured amorphous metals it was 3% high on average, and its root-mean-square error in a change was 9%.", "g_per_cm3": 7.56}}